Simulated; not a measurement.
{"formula": "TiRhIr4", "space_group": "Cmmm", "property": "Mössbauer parameters", "of": {"nucleus": "193Ir"}, "method": {"name": "r²SCAN", "program": "dft", "known_error": "These runs use's own PAW data, which differ from the ground state's."}, "notes": ["Spin–orbit coupling is left out, which can move the gradients at and beside Ir. In our tests it moved some heavy elements' by next to nothing, and Bi's in Bi₂Se₃ by over half.", "Where the asymmetry is near 1, the signs and Vzz's axis say little."], "structure": {"cell": {"a": 3.831, "b": 11.6, "c": 3.84}, "sites": [["Ti", "2a", 0, 0, 0], ["Rh", "2c", 0.5, 0, 0.5], ["Ir", "4i", 0, 0.3358, 0], ["Ir", "4j", 0, 0.169, 0.5]], "relaxed_in": "r²SCAN", "starting_structure": "a calculated one from the Alexandria database"}, "values": {"sites": {"Ir1": {"isomer_shift_mm_per_s": 0.57, "quadrupole_splitting_mm_per_s": 0.4, "Vzz_1e21_V_per_m2": 2.38, "asymmetry": 0.76, "Vzz_axis": "along b"}, "Ir2": {"isomer_shift_mm_per_s": 0.48, "quadrupole_splitting_mm_per_s": -0.57, "Vzz_1e21_V_per_m2": -3.34, "asymmetry": 0.81, "Vzz_axis": "along a"}}, "mean_isomer_shift_mm_per_s": 0.53}, "ground_state": {"method": "r²SCAN", "program": "dft", "energy_above_hull_meV_per_atom": 57, "magnetic_order": "none"}, "notes_on_the_results": {"notes": ["The parameters are for atoms at rest. Velocities are for the γ ray of 73 keV. The splitting has the sign of eQVzz, for the ground level's tabulated quadrupole moment Q of +751 mb (Stone, IAEA, INDC(NDS)-0833, 2021). A site's number counts its element's sites in the structure's order.", "By Löwdin's projections in the DFT code, Ir1's d orbitals hold 7.89 electrons, and dxy + dx²−y² − (dxz + dyz)/2 − dz² is −0.04, with z along the axis of Vzz; Ir2's d orbitals hold 7.90 electrons, and dxy + dx²−y² − (dxz + dyz)/2 − dz² is +0.04, with z along the axis of Vzz. These counts move charge from anions to cations, so they compare only between sites with like neighbours, and to about 0.03 electron. A positive imbalance makes Vzz more positive, but uneven p orbitals, which aren't counted, often outweigh it.", "The isomer shift is against Ir metal, from the density at the nucleus by a straight line that is fitted to the measured shifts of 7 sites. So few sites make the known error itself unsure, and five of them are complex ions, which we calculated in salts of our own choice."]}, "run_times": {"this_property": ["r²SCAN single point with electric field gradients (6 atoms, 4,500 k-points): 64 s on 4 vCPUs (Intel Xeon).", "r²SCAN single point with electric field gradients on a coarser k-mesh as a check (6 atoms, 2,112 k-points): 44 s on 4 vCPUs (Intel Xeon).", "r²SCAN single point (6 atoms, 972 k-points): 34 s on 4 vCPUs (Intel Xeon).", "Together these used 9.5 vCPU-minutes."]}}